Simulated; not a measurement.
{"material": "amorphous Zr₀.₈Si₀.₂O₁.₇₁N₀.₁₉ on 4H-SiC", "family": "amorphous insulators on GaN and silicon carbide", "design": {"channel": "4H-SiC", "host": "Zr", "guest": "Si", "share": 0.2, "nitrogen": 0.1}, "what": "one periodic stack of amorphous Zr₀.₈Si₀.₂O₁.₇₁N₀.₁₉ and 4H-SiC(0001), with two interfaces", "formula": "Zr28C120H24N8O70Si127", "method": "Quenched from the melt with the learned potential PET-MAD, and partly relaxed in r²SCAN with the channel's inner planes held. The barriers use this stack's line-up, HSE06 edges for the channel, and dielectric-dependent PBE0 edges for the vibrating glass. The channel is two mirrored halves, whose backs are capped with hydrogen and face each other across a gap.", "check_against_measurements": {"summary": "Barriers for holes were compared with 18 photoemission values from three groups, mostly of simple oxides on GaN. A change of insulator within one group's values was 0.63 eV off, against 1.03 eV for predicting no change, but among the metal oxides alone it was hardly better than predicting no change. Barriers for electrons failed the same check (1.6 eV off, no better than no change), and oxynitrides, the interface's own dipole and the other properties are unchecked.", "properties": {"barrier for holes": {"bar": "missed, with an error in a change of 0.63 eV, where 0.5 was allowed and predicting no change gives 1.03", "least_change_taken_as_resolved": "0.65 eV"}}, "failed": {"barrier for electrons": "an error in a change of 1.63 eV, against a bar of 0.50 and 1.60 for predicting no change"}}, "known_limit": "Against 12 measured cases on GaN and SiC, ten of this method's conduction edges were within about 0.8 eV, as often high as low. MgO's was about 3 eV too low, and that of an oxide of Al and Ti 1.5 eV too high. So a change in the barrier for electrons between insulators was no better than predicting none.", "caveats": ["By our own rule, a cell is partly crystallised if its cations' strongest Bragg peak is over half a perfect crystal's. Glassy ones have 0.15 to 0.4 of it, and some lie between.", "The hybrid's gaps of these glasses can miss those of real films by about 2 eV either way. Silica's is 9.9 eV against a measured 8.9 (Afanas'ev and Stesmans, 2000), and MgO's barriers on GaN are 2.3 eV for holes and 0.1 for electrons, against a measured 1.2 and 2.8 (Supardan and colleagues, 2019)."], "quench_ps": 13.8, "partly_crystallised": false, "strongest_bragg_peak_of_the_cations": 0.26, "barriers_ev": {"electrons": 0.624, "holes": 1.424}, "r2scan_gap_at_one_k_point_ev": 2.144, "largest_force_left_ev_angstrom": 0.04, "structure_from_learned_potential": {"lattice_angstrom": [[9.228, 5.328, 0.0], [-9.228, 5.328, 0.0], [0.0, 0.0, 44.246]], "sites_fractional": [["Si", 0.0014, 0.5026, 0.6183], ["Si", 0.1637, 0.8273, 0.6193], ["Si", 0.9941, 0.9915, 0.6178], ["Si", 0.1654, 0.3352, 0.6201], ["Si", 0.3338, 0.6668, 0.6187], ["Si", 0.3269, 0.162, 0.6233], ["Si", 0.5018, 0.5011, 0.6202], ["Si", 0.6656, 0.8363, 0.6194], ["Si", 0.4999, 0.0002, 0.62], ["Si", 0.6616, 0.3319, 0.6221], ["Si", 0.8313, 0.6676, 0.6188], ["Si", 0.8321, 0.167, 0.6177], ["C", 0.1674, 0.6654, 0.6041], ["C", 0.3305, 0.9983, 0.6067], ["C", 0.1624, 0.1645, 0.6069], ["C", 0.3336, 0.4986, 0.6057], ["C", 0.4996, 0.8344, 0.605], ["C", 0.4955, 0.3305, 0.607], ["C", 0.6656, 0.6684, 0.6053], ["C", 0.832, 0.9992, 0.6044], ["C", 0.6651, 0.1685, 0.6055], ["C", 0.8302, 0.4981, 0.6062], ["C", 0.9993, 0.8303, 0.604], ["C", 0.0003, 0.3354, 0.6053], ["Si", 0.167, 0.6667, 0.562], ["Si", 0.3328, 1.0, 0.5633], ["Si", 0.1665, 0.1665, 0.5632], ["Si", 0.3335, 0.4994, 0.5627], ["Si", 0.4999, 0.8337, 0.5625], ["Si", 0.4989, 0.3324, 0.5635], ["Si", 0.6663, 0.6669, 0.5626], ["Si", 0.8328, 0.9995, 0.562], ["Si", 0.666, 0.1674, 0.5628], ["Si", 0.8321, 0.4992, 0.5629], ["Si", 0.0, 0.8328, 0.562], ["Si", 0.0004, 0.3341, 0.5624], ["C", 0.1667, 0.5, 0.5484], ["C", 0.3333, 0.8333, 0.5484], ["C", 0.1667, 1.0, 0.5484], ["C", 0.3333, 0.3333, 0.5484], ["C", 0.5, 0.6667, 0.5484], ["C", 0.5, 0.1667, 0.5484], ["C", 0.6667, 0.5, 0.5484], ["C", 0.8333, 0.8333, 0.5484], ["C", 0.6667, 1.0, 0.5484], ["C", 0.8333, 0.3333, 0.5484], ["C", 0.0, 0.6667, 0.5484], ["C", 0.0, 0.1667, 0.5484], ["Si", 0.1667, 0.5, 0.5056], ["Si", 0.3333, 0.8333, 0.5056], ["Si", 0.1667, 1.0, 0.5056], ["Si", 0.3333, 0.3333, 0.5056], ["Si", 0.5, 0.6667, 0.5056], ["Si", 0.5, 0.1667, 0.5056], ["Si", 0.6667, 0.5, 0.5056], ["Si", 0.8333, 0.8333, 0.5056], ["Si", 0.6667, 1.0, 0.5056], ["Si", 0.8333, 0.3333, 0.5056], ["Si", 0.0, 0.6667, 0.5056], ["Si", 0.0, 0.1667, 0.5056], ["C", 0.1667, 0.6667, 0.4913], ["C", 0.3333, 0.0, 0.4913], ["C", 0.1667, 0.1667, 0.4913], ["C", 0.3333, 0.5, 0.4913], ["C", 0.5, 0.8333, 0.4913], ["C", 0.5, 0.3333, 0.4913], ["C", 0.6667, 0.6667, 0.4913], ["C", 0.8333, 0.0, 0.4913], ["C", 0.6667, 0.1667, 0.4913], ["C", 0.8333, 0.5, 0.4913], ["C", 0.0, 0.8333, 0.4913], ["C", 0.0, 0.3333, 0.4913], ["Si", 0.1667, 0.6667, 0.4486], ["Si", 0.3333, 0.0, 0.4486], ["Si", 0.1667, 0.1667, 0.4486], ["Si", 0.3333, 0.5, 0.4486], ["Si", 0.5, 0.8333, 0.4486], ["Si", 0.5, 0.3333, 0.4486], ["Si", 0.6667, 0.6667, 0.4486], ["Si", 0.8333, 0.0, 0.4486], ["Si", 0.6667, 0.1667, 0.4486], ["Si", 0.8333, 0.5, 0.4486], ["Si", 0.0, 0.8333, 0.4486], ["Si", 0.0, 0.3333, 0.4486], ["C", 1.0, 0.5, 0.4345], ["C", 0.1667, 0.8333, 0.4345], ["C", 0.0, 0.0, 0.4345], ["C", 0.1667, 0.3333, 0.4345], ["C", 0.3333, 0.6667, 0.4345], ["C", 0.3333, 0.1667, 0.4345], ["C", 0.5, 0.5, 0.4345], ["C", 0.6667, 0.8333, 0.4345], ["C", 0.5, 1.0, 0.4345], ["C", 0.6667, 0.3333, 0.4345], ["C", 0.8333, 0.6667, 0.4345], ["C", 0.8333, 0.1667, 0.4345], ["Si", 1.0, 0.5, 0.3917], ["Si", 0.1667, 0.8333, 0.3917], ["Si", 0.0, 0.0, 0.3917], ["Si", 0.1667, 0.3333, 0.3917], ["Si", 0.3333, 0.6667, 0.3917], ["Si", 0.3333, 0.1667, 0.3917], ["Si", 0.5, 0.5, 0.3917], ["Si", 0.6667, 0.8333, 0.3917], ["Si", 0.5, 1.0, 0.3917], ["Si", 0.6667, 0.3333, 0.3917], ["Si", 0.8333, 0.6667, 0.3917], ["Si", 0.8333, 0.1667, 0.3917], ["C", 0.1667, 0.6667, 0.3775], ["C", 0.3333, 0.0, 0.3775], ["C", 0.1667, 0.1667, 0.3775], ["C", 0.3333, 0.5, 0.3775], ["C", 0.5, 0.8333, 0.3775], ["C", 0.5, 0.3333, 0.3775], ["C", 0.6667, 0.6667, 0.3775], ["C", 0.8333, 0.0, 0.3775], ["C", 0.6667, 0.1667, 0.3775], ["C", 0.8333, 0.5, 0.3775], ["C", 0.0, 0.8333, 0.3775], ["C", 0.0, 0.3333, 0.3775], ["H", 0.1667, 0.6667, 0.3533], ["H", 0.3333, 0.0, 0.3533], ["H", 0.1667, 0.1667, 0.3533], ["H", 0.3333, 0.5, 0.3533], ["H", 0.5, 0.8333, 0.3533], ["H", 0.5, 0.3333, 0.3533], ["H", 0.6667, 0.6667, 0.3533], ["H", 0.8333, 0.0, 0.3533], ["H", 0.6667, 0.1667, 0.3533], ["H", 0.8333, 0.5, 0.3533], ["H", 0.0, 0.8333, 0.3533], ["H", 0.0, 0.3333, 0.3533], ["Si", 0.0087, 0.5056, 0.9989], ["Si", 0.1664, 0.8357, 0.0007], ["Si", 0.0047, 0.0043, 0.0014], ["Si", 0.1668, 0.3331, 0.0003], ["Si", 0.3377, 0.6736, 0.0003], ["Si", 0.3365, 0.1699, 0.0012], ["Si", 0.5045, 0.509, 0.9985], ["Si", 0.6741, 0.8442, 0.9998], ["Si", 0.5013, 0.0083, 0.0004], ["Si", 0.665, 0.3363, 0.9983], ["Si", 0.8332, 0.6713, 0.9995], ["Si", 0.8377, 0.1776, 0.0009], ["C", 0.1704, 0.671, 0.0144], ["C", 0.333, 0.0022, 0.0148], ["C", 0.1699, 0.1699, 0.015], ["C", 0.3353, 0.5036, 0.0128], ["C", 0.5043, 0.8401, 0.0136], ["C", 0.5025, 0.3405, 0.0135], ["C", 0.6688, 0.6734, 0.0139], ["C", 0.8385, 0.0081, 0.0145], ["C", 0.6679, 0.1734, 0.0144], ["C", 0.8362, 0.5032, 0.0116], ["C", 0.9994, 0.8348, 0.0144], ["C", 0.005, 0.3402, 0.0146], ["Si", 0.1672, 0.6671, 0.057], ["Si", 0.3332, 0.0002, 0.0572], ["Si", 0.1671, 0.1672, 0.0573], ["Si", 0.3338, 0.5005, 0.0564], ["Si", 0.5008, 0.8346, 0.0567], ["Si", 0.5008, 0.3349, 0.0566], ["Si", 0.6669, 0.6678, 0.0567], ["Si", 0.834, 0.0011, 0.057], ["Si", 0.6667, 0.1681, 0.0569], ["Si", 0.8338, 0.5002, 0.056], ["Si", 0.9995, 0.8332, 0.0571], ["Si", 0.0009, 0.3347, 0.057], ["C", 0.1667, 0.5, 0.071], ["C", 0.3333, 0.8333, 0.071], ["C", 0.1667, 1.0, 0.071], ["C", 0.3333, 0.3333, 0.071], ["C", 0.5, 0.6667, 0.071], ["C", 0.5, 0.1667, 0.071], ["C", 0.6667, 0.5, 0.071], ["C", 0.8333, 0.8333, 0.071], ["C", 0.6667, 1.0, 0.071], ["C", 0.8333, 0.3333, 0.071], ["C", 0.0, 0.6667, 0.071], ["C", 0.0, 0.1667, 0.071], ["Si", 0.1667, 0.5, 0.1138], ["Si", 0.3333, 0.8333, 0.1138], ["Si", 0.1667, 1.0, 0.1138], ["Si", 0.3333, 0.3333, 0.1138], ["Si", 0.5, 0.6667, 0.1138], ["Si", 0.5, 0.1667, 0.1138], ["Si", 0.6667, 0.5, 0.1138], ["Si", 0.8333, 0.8333, 0.1138], ["Si", 0.6667, 1.0, 0.1138], ["Si", 0.8333, 0.3333, 0.1138], ["Si", 0.0, 0.6667, 0.1138], ["Si", 0.0, 0.1667, 0.1138], ["C", 0.1667, 0.6667, 0.1281], ["C", 0.3333, 0.0, 0.1281], ["C", 0.1667, 0.1667, 0.1281], ["C", 0.3333, 0.5, 0.1281], ["C", 0.5, 0.8333, 0.1281], ["C", 0.5, 0.3333, 0.1281], ["C", 0.6667, 0.6667, 0.1281], ["C", 0.8333, 0.0, 0.1281], ["C", 0.6667, 0.1667, 0.1281], ["C", 0.8333, 0.5, 0.1281], ["C", 0.0, 0.8333, 0.1281], ["C", 0.0, 0.3333, 0.1281], ["Si", 0.1667, 0.6667, 0.1707], ["Si", 0.3333, 0.0, 0.1707], ["Si", 0.1667, 0.1667, 0.1707], ["Si", 0.3333, 0.5, 0.1707], ["Si", 0.5, 0.8333, 0.1707], ["Si", 0.5, 0.3333, 0.1707], ["Si", 0.6667, 0.6667, 0.1707], ["Si", 0.8333, 0.0, 0.1707], ["Si", 0.6667, 0.1667, 0.1707], ["Si", 0.8333, 0.5, 0.1707], ["Si", 0.0, 0.8333, 0.1707], ["Si", 0.0, 0.3333, 0.1707], ["C", 1.0, 0.5, 0.1848], ["C", 0.1667, 0.8333, 0.1848], ["C", 0.0, 0.0, 0.1848], ["C", 0.1667, 0.3333, 0.1848], ["C", 0.3333, 0.6667, 0.1848], ["C", 0.3333, 0.1667, 0.1848], ["C", 0.5, 0.5, 0.1848], ["C", 0.6667, 0.8333, 0.1848], ["C", 0.5, 1.0, 0.1848], ["C", 0.6667, 0.3333, 0.1848], ["C", 0.8333, 0.6667, 0.1848], ["C", 0.8333, 0.1667, 0.1848], ["Si", 1.0, 0.5, 0.2276], ["Si", 0.1667, 0.8333, 0.2276], ["Si", 0.0, 0.0, 0.2276], ["Si", 0.1667, 0.3333, 0.2276], ["Si", 0.3333, 0.6667, 0.2276], ["Si", 0.3333, 0.1667, 0.2276], ["Si", 0.5, 0.5, 0.2276], ["Si", 0.6667, 0.8333, 0.2276], ["Si", 0.5, 1.0, 0.2276], ["Si", 0.6667, 0.3333, 0.2276], ["Si", 0.8333, 0.6667, 0.2276], ["Si", 0.8333, 0.1667, 0.2276], ["C", 0.1667, 0.6667, 0.2419], ["C", 0.3333, 0.0, 0.2419], ["C", 0.1667, 0.1667, 0.2419], ["C", 0.3333, 0.5, 0.2419], ["C", 0.5, 0.8333, 0.2419], ["C", 0.5, 0.3333, 0.2419], ["C", 0.6667, 0.6667, 0.2419], ["C", 0.8333, 0.0, 0.2419], ["C", 0.6667, 0.1667, 0.2419], ["C", 0.8333, 0.5, 0.2419], ["C", 0.0, 0.8333, 0.2419], ["C", 0.0, 0.3333, 0.2419], ["H", 0.1667, 0.6667, 0.2661], ["H", 0.3333, 0.0, 0.2661], ["H", 0.1667, 0.1667, 0.2661], ["H", 0.3333, 0.5, 0.2661], ["H", 0.5, 0.8333, 0.2661], ["H", 0.5, 0.3333, 0.2661], ["H", 0.6667, 0.6667, 0.2661], ["H", 0.8333, 0.0, 0.2661], ["H", 0.6667, 0.1667, 0.2661], ["H", 0.8333, 0.5, 0.2661], ["H", 0.0, 0.8333, 0.2661], ["H", 0.0, 0.3333, 0.2661], ["O", 0.3447, 0.6837, 0.9625], ["O", 0.8918, 0.0587, 0.9201], ["Zr", 0.1999, 0.7103, 0.9334], ["Si", 0.9892, 0.6657, 0.673], ["O", 0.8644, 0.1782, 0.845], ["N", 0.0191, 0.4869, 0.8395], ["Zr", 0.6141, 0.6791, 0.7531], ["O", 0.6588, 0.1164, 0.7106], ["Zr", 0.6681, 0.4966, 0.9282], ["Zr", 0.057, 0.4409, 0.698], ["Si", 0.4937, 0.969, 0.8435], ["O", 0.7788, 0.5379, 0.8509], ["Zr", 0.3944, 0.3121, 0.7503], ["O", 0.7257, 0.5597, 0.7441], ["O", 0.3465, 0.8248, 0.8503], ["N", 0.691, 0.8647, 0.9603], ["O", 0.8209, 0.6746, 0.9618], ["O", 0.174, 0.3093, 0.9064], ["O", 0.1556, 0.8203, 0.964], ["O", 0.3764, 0.2276, 0.9083], ["O", 0.836, 0.6739, 0.9061], ["Zr", 0.5172, 0.1421, 0.9261], ["O", 0.3619, 0.715, 0.9059], ["O", 0.7347, 0.8977, 0.7617], ["Si", 0.8858, 0.8276, 0.685], ["Si", 0.5986, 0.1909, 0.7958], ["Zr", 0.0535, 0.272, 0.8209], ["O", 0.018, 0.0009, 0.9641], ["O", 0.3812, 0.9825, 0.7241], ["O", 0.3286, 0.956, 0.9137], ["O", 0.1244, 0.3812, 0.784], ["N", 0.3087, 0.1497, 0.6624], ["O", 0.9759, 0.238, 0.706], ["Zr", 0.6649, 0.487, 0.8099], ["Zr", 0.1934, 0.1667, 0.9341], ["Zr", 0.6591, 0.4928, 0.693], ["O", 0.5199, 0.5203, 0.6576], ["O", 0.1559, 0.3118, 0.9631], ["O", 0.0368, 0.7498, 0.8283], ["Zr", 0.763, 0.037, 0.6895], ["O", 0.4937, 0.5167, 0.7155], ["Si", 0.7542, 0.0358, 0.9439], ["N", 0.6799, 0.6802, 0.7997], ["O", 0.6677, 0.8472, 0.6566], ["O", 0.1959, 0.2354, 0.8428], ["O", 0.8917, 0.5308, 0.7001], ["O", 0.8357, 0.1648, 0.6542], ["N", 0.5255, 0.2912, 0.7843], ["Zr", 0.9126, 0.7465, 0.8612], ["O", 0.3372, 0.1678, 0.9642], ["O", 0.6913, 0.8202, 0.9033], ["O", 0.2049, 0.1844, 0.7237], ["Zr", 0.8728, 0.8517, 0.9312], ["O", 0.5739, 0.8423, 0.7101], ["O", 0.6505, 0.1057, 0.7748], ["O", 0.111, 0.7655, 0.887], ["O", 0.7269, 0.7202, 0.7017], ["O", 0.4112, 0.4923, 0.7687], ["Zr", 0.4677, 0.12, 0.689], ["O", 0.8531, 0.8953, 0.8516], ["Zr", 0.329, 0.1691, 0.82], ["O", 0.6456, 0.3368, 0.9606], ["O", 0.5868, 0.0891, 0.8698], ["N", 0.8442, 0.6756, 0.6577], ["O", 0.0038, 0.8456, 0.7605], ["Zr", 0.7568, 0.8957, 0.8078], ["Zr", 0.8114, 0.3498, 0.8616], ["O", 0.0893, 0.5292, 0.9062], ["O", 0.0125, 0.5237, 0.6562], ["O", 0.865, 0.2573, 0.8964], ["Zr", 0.7565, 0.0287, 0.8786], ["Zr", 0.2456, 0.5651, 0.7614], ["O", 0.7131, 0.2971, 0.8211], ["O", 0.9806, 0.9699, 0.6557], ["O", 0.638, 0.0279, 0.9189], ["O", 0.6726, 0.3464, 0.9023], ["Zr", 0.474, 0.6569, 0.6858], ["O", 0.5196, 0.5313, 0.961], ["O", 0.4805, 0.3659, 0.8407], ["O", 0.9534, 0.0785, 0.7963], ["O", 0.0582, 0.537, 0.7387], ["O", 0.3082, 0.5178, 0.8575], ["O", 0.501, 0.0277, 0.9641], ["O", 0.5091, 0.009, 0.6567], ["O", 0.6162, 0.9221, 0.8357], ["Zr", 0.5115, 0.6959, 0.9287], ["O", 0.5277, 0.2986, 0.7153], ["O", 0.6466, 0.3327, 0.6594], ["O", 0.0074, 0.7896, 0.7012], ["O", 0.4625, 0.0572, 0.8162], ["O", 0.0851, 0.9731, 0.9069], ["Si", 0.2089, 0.9437, 0.889], ["O", 0.5182, 0.5304, 0.9046], ["Zr", 0.1328, 0.1592, 0.6818], ["Zr", 0.5314, 0.9523, 0.7431], ["Zr", 0.2116, 0.6272, 0.8657], ["O", 0.1403, 0.7945, 0.6557], ["O", 0.267, 0.5452, 0.7117], ["Zr", 0.3557, 0.3762, 0.8753], ["O", 0.0364, 0.5112, 0.9615], ["O", 0.1589, 0.3364, 0.6578], ["O", 0.883, 0.5484, 0.7897], ["O", 0.4437, 0.7511, 0.7627], ["O", 0.3392, 0.6634, 0.6552], ["O", 0.2569, 0.0288, 0.858], ["O", 0.1701, 0.6638, 0.7905], ["Si", 0.0282, 0.6081, 0.8115], ["Zr", 0.0126, 0.3377, 0.9299], ["N", 0.8411, 0.1917, 0.9627], ["Zr", 0.0448, 0.0437, 0.7572], ["Zr", 0.9396, 0.6438, 0.7453], ["N", 0.2313, 0.1534, 0.7808], ["O", 0.925, 0.9807, 0.7058]]}, "structure_after_r2scan": {"lattice_angstrom": [[9.228, 5.328, 0.0], [-9.228, 5.328, 0.0], [0.0, 0.0, 44.246]], "sites_fractional": [["Si", 0.0009, 0.5003, 0.6177], ["Si", 0.1626, 0.8249, 0.6192], ["Si", 0.9931, 0.9895, 0.6177], ["Si", 0.1638, 0.3321, 0.62], ["Si", 0.3337, 0.6645, 0.6189], ["Si", 0.3258, 0.1599, 0.6228], ["Si", 0.5008, 0.4984, 0.6199], ["Si", 0.6659, 0.8341, 0.6192], ["Si", 0.4989, 0.9973, 0.6194], ["Si", 0.6606, 0.3289, 0.6215], ["Si", 0.8302, 0.6646, 0.6185], ["Si", 0.8306, 0.1649, 0.6177], ["C", 0.1676, 0.6638, 0.6041], ["C", 0.3295, 0.9959, 0.6066], ["C", 0.1614, 0.1624, 0.6066], ["C", 0.3325, 0.4961, 0.6057], ["C", 0.4992, 0.8319, 0.605], ["C", 0.4949, 0.3286, 0.6067], ["C", 0.6648, 0.666, 0.6051], ["C", 0.8317, 0.998, 0.6043], ["C", 0.664, 0.1661, 0.6052], ["C", 0.8297, 0.4959, 0.606], ["C", 0.9985, 0.8285, 0.604], ["C", 0.9991, 0.333, 0.6052], ["Si", 0.1673, 0.6666, 0.5621], ["Si", 0.3324, 0.9994, 0.5633], ["Si", 0.1661, 0.1661, 0.5631], ["Si", 0.3332, 0.499, 0.5628], ["Si", 0.4999, 0.8332, 0.5625], ["Si", 0.4987, 0.3319, 0.5634], ["Si", 0.6662, 0.6666, 0.5625], ["Si", 0.8327, 0.9993, 0.5621], ["Si", 0.6658, 0.167, 0.5627], ["Si", 0.832, 0.4987, 0.5628], ["Si", 0.9999, 0.8325, 0.562], ["Si", 0.0002, 0.3336, 0.5623], ["C", 0.1667, 0.5, 0.5484], ["C", 0.3333, 0.8333, 0.5484], ["C", 0.1667, 1.0, 0.5484], ["C", 0.3333, 0.3333, 0.5484], ["C", 0.5, 0.6667, 0.5484], ["C", 0.5, 0.1667, 0.5484], ["C", 0.6667, 0.5, 0.5484], ["C", 0.8333, 0.8333, 0.5484], ["C", 0.6667, 1.0, 0.5484], ["C", 0.8333, 0.3333, 0.5484], ["C", 0.0, 0.6667, 0.5484], ["C", 0.0, 0.1667, 0.5484], ["Si", 0.1667, 0.5, 0.5056], ["Si", 0.3333, 0.8333, 0.5056], ["Si", 0.1667, 1.0, 0.5056], ["Si", 0.3333, 0.3333, 0.5056], ["Si", 0.5, 0.6667, 0.5056], ["Si", 0.5, 0.1667, 0.5056], ["Si", 0.6667, 0.5, 0.5056], ["Si", 0.8333, 0.8333, 0.5056], ["Si", 0.6667, 1.0, 0.5056], ["Si", 0.8333, 0.3333, 0.5056], ["Si", 0.0, 0.6667, 0.5056], ["Si", 0.0, 0.1667, 0.5056], ["C", 0.1667, 0.6667, 0.4913], ["C", 0.3333, 0.0, 0.4913], ["C", 0.1667, 0.1667, 0.4913], ["C", 0.3333, 0.5, 0.4913], ["C", 0.5, 0.8333, 0.4913], ["C", 0.5, 0.3333, 0.4913], ["C", 0.6667, 0.6667, 0.4913], ["C", 0.8333, 0.0, 0.4913], ["C", 0.6667, 0.1667, 0.4913], ["C", 0.8333, 0.5, 0.4913], ["C", 0.0, 0.8333, 0.4913], ["C", 0.0, 0.3333, 0.4913], ["Si", 0.1667, 0.6667, 0.4486], ["Si", 0.3333, 0.0, 0.4486], ["Si", 0.1667, 0.1667, 0.4486], ["Si", 0.3333, 0.5, 0.4486], ["Si", 0.5, 0.8333, 0.4486], ["Si", 0.5, 0.3333, 0.4486], ["Si", 0.6667, 0.6667, 0.4486], ["Si", 0.8333, 0.0, 0.4486], ["Si", 0.6667, 0.1667, 0.4486], ["Si", 0.8333, 0.5, 0.4486], ["Si", 0.0, 0.8333, 0.4486], ["Si", 0.0, 0.3333, 0.4486], ["C", 1.0, 0.5, 0.4345], ["C", 0.1667, 0.8333, 0.4345], ["C", 0.0, 0.0, 0.4345], ["C", 0.1667, 0.3333, 0.4345], ["C", 0.3333, 0.6667, 0.4345], ["C", 0.3333, 0.1667, 0.4345], ["C", 0.5, 0.5, 0.4345], ["C", 0.6667, 0.8333, 0.4345], ["C", 0.5, 1.0, 0.4345], ["C", 0.6667, 0.3333, 0.4345], ["C", 0.8333, 0.6667, 0.4345], ["C", 0.8333, 0.1667, 0.4345], ["Si", 1.0, 0.5, 0.3917], ["Si", 0.1667, 0.8333, 0.3917], ["Si", 0.0, 0.0, 0.3917], ["Si", 0.1667, 0.3333, 0.3917], ["Si", 0.3333, 0.6667, 0.3917], ["Si", 0.3333, 0.1667, 0.3917], ["Si", 0.5, 0.5, 0.3917], ["Si", 0.6667, 0.8333, 0.3917], ["Si", 0.5, 1.0, 0.3917], ["Si", 0.6667, 0.3333, 0.3917], ["Si", 0.8333, 0.6667, 0.3917], ["Si", 0.8333, 0.1667, 0.3917], ["C", 0.1667, 0.6667, 0.3775], ["C", 0.3333, 0.0, 0.3775], ["C", 0.1667, 0.1667, 0.3775], ["C", 0.3333, 0.5, 0.3775], ["C", 0.5, 0.8333, 0.3775], ["C", 0.5, 0.3333, 0.3775], ["C", 0.6667, 0.6667, 0.3775], ["C", 0.8333, 0.0, 0.3775], ["C", 0.6667, 0.1667, 0.3775], ["C", 0.8333, 0.5, 0.3775], ["C", 0.0, 0.8333, 0.3775], ["C", 0.0, 0.3333, 0.3775], ["H", 0.1667, 0.6667, 0.3533], ["H", 0.3333, 0.0, 0.3533], ["H", 0.1667, 0.1667, 0.3533], ["H", 0.3333, 0.5, 0.3533], ["H", 0.5, 0.8333, 0.3533], ["H", 0.5, 0.3333, 0.3533], ["H", 0.6667, 0.6667, 0.3533], ["H", 0.8333, 0.0, 0.3533], ["H", 0.6667, 0.1667, 0.3533], ["H", 0.8333, 0.5, 0.3533], ["H", 0.0, 0.8333, 0.3533], ["H", 0.0, 0.3333, 0.3533], ["Si", 0.0076, 0.5025, 0.9988], ["Si", 0.166, 0.8326, 0.0003], ["Si", 0.0036, 0.001, 0.0012], ["Si", 0.1659, 0.3306, 0.0001], ["Si", 0.3371, 0.6706, 0.0003], ["Si", 0.3363, 0.1671, 0.001], ["Si", 0.5036, 0.5058, 0.9987], ["Si", 0.6725, 0.8402, 0.9998], ["Si", 0.5008, 0.0047, 0.0012], ["Si", 0.6641, 0.3337, 0.9989], ["Si", 0.8325, 0.6685, 0.9995], ["Si", 0.8361, 0.1742, 0.0006], ["C", 0.1696, 0.6682, 0.0143], ["C", 0.3322, 0.9996, 0.0148], ["C", 0.1695, 0.1674, 0.0146], ["C", 0.3343, 0.5008, 0.0128], ["C", 0.5035, 0.8369, 0.0139], ["C", 0.5013, 0.3377, 0.0138], ["C", 0.6682, 0.6705, 0.014], ["C", 0.8378, 0.0053, 0.0143], ["C", 0.6677, 0.171, 0.0147], ["C", 0.836, 0.5011, 0.0117], ["C", 0.9993, 0.8323, 0.0143], ["C", 0.0037, 0.3371, 0.0144], ["Si", 0.1671, 0.6666, 0.0569], ["Si", 0.3328, 0.9996, 0.0571], ["Si", 0.167, 0.1667, 0.0571], ["Si", 0.3334, 0.4998, 0.0564], ["Si", 0.5007, 0.8339, 0.0568], ["Si", 0.5003, 0.3343, 0.0566], ["Si", 0.6668, 0.6674, 0.0567], ["Si", 0.8339, 0.0007, 0.0569], ["Si", 0.6668, 0.1678, 0.057], ["Si", 0.8339, 0.4999, 0.056], ["Si", 0.9995, 0.8327, 0.057], ["Si", 0.0007, 0.3341, 0.0569], ["C", 0.1667, 0.5, 0.071], ["C", 0.3333, 0.8333, 0.071], ["C", 0.1667, 1.0, 0.071], ["C", 0.3333, 0.3333, 0.071], ["C", 0.5, 0.6667, 0.071], ["C", 0.5, 0.1667, 0.071], ["C", 0.6667, 0.5, 0.071], ["C", 0.8333, 0.8333, 0.071], ["C", 0.6667, 1.0, 0.071], ["C", 0.8333, 0.3333, 0.071], ["C", 0.0, 0.6667, 0.071], ["C", 0.0, 0.1667, 0.071], ["Si", 0.1667, 0.5, 0.1138], ["Si", 0.3333, 0.8333, 0.1138], ["Si", 0.1667, 1.0, 0.1138], ["Si", 0.3333, 0.3333, 0.1138], ["Si", 0.5, 0.6667, 0.1138], ["Si", 0.5, 0.1667, 0.1138], ["Si", 0.6667, 0.5, 0.1138], ["Si", 0.8333, 0.8333, 0.1138], ["Si", 0.6667, 1.0, 0.1138], ["Si", 0.8333, 0.3333, 0.1138], ["Si", 0.0, 0.6667, 0.1138], ["Si", 0.0, 0.1667, 0.1138], ["C", 0.1667, 0.6667, 0.1281], ["C", 0.3333, 0.0, 0.1281], ["C", 0.1667, 0.1667, 0.1281], ["C", 0.3333, 0.5, 0.1281], ["C", 0.5, 0.8333, 0.1281], ["C", 0.5, 0.3333, 0.1281], ["C", 0.6667, 0.6667, 0.1281], ["C", 0.8333, 0.0, 0.1281], ["C", 0.6667, 0.1667, 0.1281], ["C", 0.8333, 0.5, 0.1281], ["C", 0.0, 0.8333, 0.1281], ["C", 0.0, 0.3333, 0.1281], ["Si", 0.1667, 0.6667, 0.1707], ["Si", 0.3333, 0.0, 0.1707], ["Si", 0.1667, 0.1667, 0.1707], ["Si", 0.3333, 0.5, 0.1707], ["Si", 0.5, 0.8333, 0.1707], ["Si", 0.5, 0.3333, 0.1707], ["Si", 0.6667, 0.6667, 0.1707], ["Si", 0.8333, 0.0, 0.1707], ["Si", 0.6667, 0.1667, 0.1707], ["Si", 0.8333, 0.5, 0.1707], ["Si", 0.0, 0.8333, 0.1707], ["Si", 0.0, 0.3333, 0.1707], ["C", 1.0, 0.5, 0.1848], ["C", 0.1667, 0.8333, 0.1848], ["C", 0.0, 0.0, 0.1848], ["C", 0.1667, 0.3333, 0.1848], ["C", 0.3333, 0.6667, 0.1848], ["C", 0.3333, 0.1667, 0.1848], ["C", 0.5, 0.5, 0.1848], ["C", 0.6667, 0.8333, 0.1848], ["C", 0.5, 1.0, 0.1848], ["C", 0.6667, 0.3333, 0.1848], ["C", 0.8333, 0.6667, 0.1848], ["C", 0.8333, 0.1667, 0.1848], ["Si", 1.0, 0.5, 0.2276], ["Si", 0.1667, 0.8333, 0.2276], ["Si", 0.0, 0.0, 0.2276], ["Si", 0.1667, 0.3333, 0.2276], ["Si", 0.3333, 0.6667, 0.2276], ["Si", 0.3333, 0.1667, 0.2276], ["Si", 0.5, 0.5, 0.2276], ["Si", 0.6667, 0.8333, 0.2276], ["Si", 0.5, 1.0, 0.2276], ["Si", 0.6667, 0.3333, 0.2276], ["Si", 0.8333, 0.6667, 0.2276], ["Si", 0.8333, 0.1667, 0.2276], ["C", 0.1667, 0.6667, 0.2419], ["C", 0.3333, 0.0, 0.2419], ["C", 0.1667, 0.1667, 0.2419], ["C", 0.3333, 0.5, 0.2419], ["C", 0.5, 0.8333, 0.2419], ["C", 0.5, 0.3333, 0.2419], ["C", 0.6667, 0.6667, 0.2419], ["C", 0.8333, 0.0, 0.2419], ["C", 0.6667, 0.1667, 0.2419], ["C", 0.8333, 0.5, 0.2419], ["C", 0.0, 0.8333, 0.2419], ["C", 0.0, 0.3333, 0.2419], ["H", 0.1667, 0.6667, 0.2661], ["H", 0.3333, 0.0, 0.2661], ["H", 0.1667, 0.1667, 0.2661], ["H", 0.3333, 0.5, 0.2661], ["H", 0.5, 0.8333, 0.2661], ["H", 0.5, 0.3333, 0.2661], ["H", 0.6667, 0.6667, 0.2661], ["H", 0.8333, 0.0, 0.2661], ["H", 0.6667, 0.1667, 0.2661], ["H", 0.8333, 0.5, 0.2661], ["H", 0.0, 0.8333, 0.2661], ["H", 0.0, 0.3333, 0.2661], ["O", 0.3437, 0.6778, 0.9627], ["O", 0.8854, 0.0471, 0.9204], ["Zr", 0.1941, 0.6981, 0.9335], ["Si", 0.9867, 0.6601, 0.6728], ["O", 0.8631, 0.1429, 0.8456], ["N", 0.0122, 0.4358, 0.837], ["Zr", 0.6117, 0.6575, 0.7535], ["O", 0.6478, 0.1033, 0.7105], ["Zr", 0.6639, 0.4865, 0.9282], ["Zr", 0.0529, 0.4289, 0.6964], ["Si", 0.4963, 0.9501, 0.8425], ["O", 0.7825, 0.5069, 0.851], ["Zr", 0.3841, 0.287, 0.7503], ["O", 0.7262, 0.5426, 0.7426], ["O", 0.3498, 0.8147, 0.8526], ["N", 0.6873, 0.8576, 0.9602], ["O", 0.8205, 0.6705, 0.9619], ["O", 0.1676, 0.2994, 0.9061], ["O", 0.1557, 0.815, 0.9637], ["O", 0.366, 0.216, 0.9075], ["O", 0.8321, 0.6613, 0.906], ["Zr", 0.5113, 0.1367, 0.9285], ["O", 0.3535, 0.6995, 0.9063], ["O", 0.7516, 0.8705, 0.7623], ["Si", 0.8762, 0.816, 0.6849], ["Si", 0.5903, 0.1651, 0.7942], ["Zr", 0.0481, 0.2512, 0.8194], ["O", 0.016, 0.9957, 0.964], ["O", 0.3656, 0.9645, 0.7218], ["O", 0.3317, 0.9534, 0.9138], ["O", 0.1095, 0.3442, 0.7799], ["N", 0.3054, 0.1455, 0.6618], ["O", 0.9715, 0.226, 0.7054], ["Zr", 0.6583, 0.4595, 0.8106], ["Zr", 0.1901, 0.161, 0.9343], ["Zr", 0.6541, 0.4796, 0.693], ["O", 0.5172, 0.5125, 0.6573], ["O", 0.1543, 0.3085, 0.9628], ["O", 0.0611, 0.6979, 0.8347], ["Zr", 0.7584, 0.031, 0.6889], ["O", 0.4889, 0.502, 0.7157], ["Si", 0.7475, 0.0274, 0.9441], ["N", 0.671, 0.648, 0.7994], ["O", 0.6736, 0.8433, 0.6564], ["O", 0.1988, 0.2286, 0.8419], ["O", 0.8937, 0.5225, 0.6994], ["O", 0.8319, 0.1632, 0.6541], ["N", 0.5198, 0.2695, 0.7842], ["Zr", 0.9184, 0.7135, 0.8624], ["O", 0.339, 0.1635, 0.9638], ["O", 0.6882, 0.8076, 0.903], ["O", 0.1938, 0.162, 0.7239], ["Zr", 0.8717, 0.8438, 0.9313], ["O", 0.5732, 0.8368, 0.7085], ["O", 0.6354, 0.0761, 0.7726], ["O", 0.1127, 0.7579, 0.8904], ["O", 0.7172, 0.705, 0.7013], ["O", 0.402, 0.4651, 0.7689], ["Zr", 0.4578, 0.1085, 0.6877], ["O", 0.8605, 0.8534, 0.849], ["Zr", 0.3227, 0.1498, 0.8201], ["O", 0.6443, 0.3324, 0.9615], ["O", 0.5965, 0.0788, 0.8667], ["N", 0.8414, 0.6692, 0.6575], ["O", 0.0074, 0.8265, 0.7616], ["Zr", 0.7579, 0.8655, 0.8094], ["Zr", 0.8029, 0.3171, 0.8597], ["O", 0.0802, 0.517, 0.9051], ["O", 0.0121, 0.5203, 0.6556], ["O", 0.8607, 0.2427, 0.896], ["Zr", 0.7502, 0.0112, 0.8796], ["Zr", 0.2432, 0.5355, 0.7603], ["O", 0.7134, 0.2702, 0.8181], ["O", 0.9789, 0.9659, 0.6557], ["O", 0.6324, 0.0201, 0.9187], ["O", 0.6608, 0.3293, 0.9037], ["Zr", 0.4713, 0.6447, 0.6861], ["O", 0.5177, 0.5255, 0.9613], ["O", 0.4793, 0.3501, 0.8411], ["O", 0.9493, 0.0509, 0.7973], ["O", 0.0608, 0.5258, 0.7379], ["O", 0.3092, 0.5149, 0.8582], ["O", 0.5026, 0.02, 0.9649], ["O", 0.5066, 0.0025, 0.6561], ["O", 0.6122, 0.8944, 0.8352], ["Zr", 0.5059, 0.6856, 0.9288], ["O", 0.5204, 0.2839, 0.7147], ["O", 0.6441, 0.326, 0.659], ["O", 0.9994, 0.7797, 0.7013], ["O", 0.4575, 0.034, 0.8156], ["O", 0.0839, 0.9659, 0.9079], ["Si", 0.208, 0.9379, 0.8902], ["O", 0.5135, 0.5195, 0.9048], ["Zr", 0.128, 0.1498, 0.6819], ["Zr", 0.5126, 0.931, 0.7406], ["Zr", 0.2011, 0.6155, 0.8647], ["O", 0.137, 0.7912, 0.6558], ["O", 0.2624, 0.5259, 0.7103], ["Zr", 0.3513, 0.3684, 0.8747], ["O", 0.0342, 0.5053, 0.9613], ["O", 0.1535, 0.3281, 0.6577], ["O", 0.8886, 0.5341, 0.7898], ["O", 0.4446, 0.7273, 0.7593], ["O", 0.3413, 0.6596, 0.6554], ["O", 0.2423, 0.007, 0.8574], ["O", 0.1765, 0.6283, 0.7919], ["Si", 0.0279, 0.5656, 0.811], ["Zr", 0.0081, 0.3286, 0.9294], ["N", 0.8373, 0.1849, 0.9623], ["Zr", 0.0297, 0.0167, 0.7572], ["Zr", 0.9392, 0.6276, 0.7449], ["N", 0.225, 0.1288, 0.7808], ["O", 0.9147, 0.9663, 0.7059]]}, "definitions": "The barrier for holes is the channel's valence edge less the insulator's, and that for electrons is the insulator's conduction edge less the channel's. By our own rule, the glass's valence edge passes over one filled level for every 20 anions, which in oxides usually puts it 0.2 to 0.7 eV under the highest, and with nitrogen can put it further. Its conduction edge passes over up to as many empty levels that are spread over fewer than ten atoms.", "run_times": ["r²SCAN and HSE06 on the channel's crystal (8 atoms): 8 s on 16 vCPUs (Intel Xeon).", "melt, quench and vibrations of the glass with PET-MAD, 6 runs (102 atoms): 1,343 to 1,429 s each on 4 vCPUs (AMD EPYC).", "r²SCAN relaxation of the glass in the DFT code, 6 runs (102 atoms): 193 to 798 s each on 16 vCPUs (AMD EPYC, Intel Xeon).", "levels of the glass in the DFT code, once with HSE06 and twice with dielectric-dependent PBE0, 6 runs (102 atoms): 221 to 523 s each on 16 vCPUs (AMD EPYC, Intel Xeon).", "melt and quench of the insulator on the channel with PET-MAD, 10 runs (281 atoms): 931 to 1,054 s each on 16 vCPUs (AMD EPYC, Intel Xeon).", "r²SCAN relaxation of the stack in the DFT code, 10 runs (377 atoms): 190 to 599 s each on 16 vCPUs (Intel Xeon)."]}